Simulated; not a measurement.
{"formula": "Pd5TlAs", "space_group": "P4/mmm", "property": "surface energy and work function", "of": {"face": "(0 0 1)", "terminations": ["PdTl, with 2 Pd at 2.08 Å beneath it as cut", "2 Pd, with As at 1.47 Å beneath it as cut"]}, "method": {"name": "r²SCAN on a slab", "program": "dft", "known_error": "In our r²SCAN tests, work functions were 0.2 eV too low on average and up to 0.7 (37 faces of 16 crystals), and five elements' mean surface energies within 21% of measurement; compounds' are untested."}, "notes": ["The surface stress is rough: in our test on one face of a metal, it went from 0.8 to 1.9 N/m with the mesh and the thickness.", "The cut breaks 24.6 Pd–Pd (2.90 Å) and 24.6 Pd–Tl (2.90 Å) bonds per nm², for the two new faces together.", "The slab's two sides differ, so its energy and stress are their means, and any pair of numbers is in the order of the terminations.", "The slab is bare and stoichiometric. A learned potential (PET-OMat) chose its cut and starting positions, from which r²SCAN relaxed it, with its middle held. A reconstruction may have been missed, and no other thickness was tried.", "The values leave out spin–orbit coupling."], "structure": {"cell": {"a": 4.03, "c": 7.114}, "sites": [["Pd", "1a", 0, 0, 0], ["Pd", "4i", 0, 0.5, 0.2928], ["Tl", "1c", 0.5, 0.5, 0], ["As", "1b", 0, 0, 0.5]], "relaxed_in": "r²SCAN", "starting_structure": "a calculated one from the Materials Project", "slab": {"atoms": 28, "thickness_A": 14.2, "surface_cell": {"a": 5.7, "b": 5.7, "gamma": 90.0}}}, "values": {"mean_surface_energy_J_per_m2": 1.18, "work_function_eV": [4.13, 5.01], "mean_tensile_surface_stress_averaged_over_directions_N_per_m": 1.8, "outer_atoms_move_out_from_slab_middle_A": [{"Pd": -0.1, "Tl": 0.11}, {"Pd": -0.19}]}, "ground_state": {"method": "r²SCAN", "program": "dft", "energy_above_hull_meV_per_atom": 0, "magnetic_order": "none"}, "notes_on_the_results": {"notes": ["Relaxing forms new Pd–Pd bonds of 2.76 Å in place of severed ones, and doubles the face's cell."]}, "run_times": {"this_property": ["The learned potential PET-OMat, first guess at the structure, which DFT may not use (7 atoms): 7 s on 4 vCPUs (Intel Xeon).", "The learned potential PET-OMat, screening and relaxations of candidate slabs, 4 runs (at most 112 atoms): from 39 s (1 face) to 3.8 min (13 faces) on 16 vCPUs (AMD EPYC), summing to 6.4 min.", "r²SCAN relaxation in a fixed cell, 5 runs (cell with vacuum): from 25 s (28 atoms, 49 k-points, 4 steps) to 1.9 min (56 atoms, 25 k-points, 5 steps) on 16 vCPUs (AMD EPYC), summing to 5.2 min.", "r²SCAN single point, 8 runs: from 23 s (14 atoms, 10×10×10 k-mesh) to 1.8 min (56 atoms, 49 k-points, cell with vacuum) on 16 vCPUs (AMD EPYC), summing to 7.4 min.", "r²SCAN single point, 2 runs (7 atoms): 48 s (1,904 k-points) and 69 s (1,862 k-points) on 4 vCPUs (AMD EPYC).", "Together these used 5.2 vCPU-hours.", "These runs were for 5 cuts of its faces together."]}}